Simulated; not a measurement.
{"formula": "Sc3Au", "space_group": "Pnma", "property": "Bader charges", "method": {"name": "r²SCAN, with Bader's analysis of the density", "program": "our DFT code", "known_error": "In our tests on over 100 crystals, our DFT code's and VASP's mean charges of an element differed by 0.01 e in the median, and by about 0.3 e at most, in perchlorates, where our DFT code's match a calculation with all the electrons."}, "notes": ["A Bader charge is not an oxidation state: in a salt it's usually smaller, and in an alloy it also counts how the atoms share the space.", "Our own script averages the atoms' charges, and gives any maximum of the density on a bond between two like atoms of a non-metal or metalloid to those atoms.", "Electrons between the atoms, as in an electride, count as an atom's unless the density has a maximum there.", "The values leave out spin–orbit coupling."], "structure": {"cell": {"a": 6.299, "b": 8.869, "c": 6.291}, "sites": [["Sc", "4c", 0.0091, 0.25, 0.0927], ["Sc", "8d", 0.221, 0.0492, 0.721], ["Au", "4c", 0.4585, 0.25, 0.987]], "relaxed_in": "r²SCAN", "starting_structure": "a calculated one from the Alexandria database"}, "values": {"mean_charges_e": {"Sc": 1.23, "Au": -3.15}, "mean_basin_volumes_Å3": {"Sc": 14.6, "Au": 39.7}, "electrons_outside_the_atoms_per_formula_unit": 0.53}, "ground_state": {"method": "r²SCAN", "program": "our DFT code", "energy_above_hull_meV_per_atom": 30, "magnetic_order": "none"}, "notes_on_the_results": {"notes": ["The density has maxima away from the nuclei, whose 0.53 electrons per formula unit belong to no atom.", "The basins leave out 5% of the cell, where the density is under 0.001 electrons per bohr³ or belongs to no atom."]}, "run_times": {"this_property": ["Our DFT code, r²SCAN single point with Bader charges (16 atoms, 240 k-points): 19 s on 16 vCPUs (AMD EPYC)."]}}